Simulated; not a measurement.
{"formula": "La(SeO3)Cl", "space_group": "Pnma", "property": "refractive index and optical absorption", "method": {"name": "r²SCAN by independent particles, moved to HSE06's gap, without excitons, local fields, phonons or spin–orbit coupling", "program": "dft", "known_error": "In our tests on 54 crystals with direct gaps over 1.2 eV, it missed the refractive index measured below the gap by 3% on average, while Abbe numbers were about a quarter too high, and absorption near the edge was often only half the measured."}, "notes": ["Local fields, which are strong in a molecule or a molecular ion, would lower the index most along its bonds, and can halve the birefringence. r²SCAN misplaces the f levels of La, so the transitions from or to them are unreliable.", "The onsets share the error of HSE06's gap. In our tests on 19 crystals other than halides to which it gave over 6 eV, HSE06 missed the measured gap, mostly an edge of absorption, by 0.65 eV on average, and was usually too narrow.", "Coordinates of k are in the reciprocal axes of the conventional cell.", "The remaining notes are on the crystal's structure and ground state.", "The gap in r²SCAN is typically 20 to 30% too narrow, by our tests."], "structure": {"cell": {"a": 7.51, "b": 7.319, "c": 9.249}, "sites": [["La", "4c", 0.1184, 0.25, 0.0369], ["Se", "4c", 0.2151, 0.25, 0.629], ["Cl", "4c", 0.4587, 0.25, 0.1793], ["O", "4c", 0.2528, 0.25, 0.8076], ["O", "8d", 0.1462, 0.578, 0.0692]], "relaxed_in": "r²SCAN", "starting_structure": "a guess, made by putting other elements into another crystal's structure, and relaxing or resizing it with learned potentials"}, "values": {"refractive_index_at_long_wavelengths": 1.77, "electronic_permittivity": 3.12, "refractive_index_at_589_nm": 1.79, "refractive_index_at_589_nm_by_polarisation": {"along a": 1.74, "along b": 1.79, "along c": 1.85}, "birefringence_at_long_wavelengths": 0.099, "birefringence_at_589_nm": 0.107, "abbe_number": 39, "onset_of_direct_absorption_at_1_per_μm_eV": 6.13, "onset_above_band_gap_eV": 0.04, "onset_of_direct_absorption_at_10_per_μm_eV": 6.14, "direct_absorption_at_589_nm_per_μm": 0, "efficiency_of_an_ideal_solar_cell_0.5_μm_thick_by_direct_absorption_percent": 0.0}, "ground_state": {"method": "r²SCAN", "program": "dft", "energy_above_hull_meV_per_atom": 0, "magnetic_order": "none"}, "notes_on_the_results": {"notes": ["Every transition is moved up by 1.05 eV, which makes the least direct gap 6.13 eV, as in HSE06. The band gap in HSE06 is 6.09 eV, and without phonons nothing is absorbed between the two.", "The transition across r²SCAN's least direct gap, at a point near k = (0.31, 0.38, 0.42), is weak: its Kane energy 2|p|²/m is 0.29 eV, as a mean over polarisations (0.10 along a, 0.75 along b and 0.01 along c). Several states lie at each end, and the Kane energy is summed over those at one end. The first transition at that point whose mean Kane energy is 1 eV or more lies 0.63 eV higher. But absorption is strong just above that gap, so the transition across the least direct gap doesn't describe the edge.", "The polarisations' onsets lie close together: their spread, from where one reaches 1 per μm to where all do, is 0.03 eV.", "Up to 13 eV, the mean ε₂, smoothed by 0.1 eV, has 5 peaks, of which the lowest in energy and the most prominent are 4.1 at 7.2 eV, 4.2 at 8.2 eV, 3.8 at 10.9 eV and 3.9 at 11.4 eV."]}, "run_times": {"this_property": ["HSE06 single point with band energies (24 atoms, 18 k-points, bands at 9 k-points): 1.7 min on 16 vCPUs (Intel Xeon).", "r²SCAN single point with independent-particle optics (24 atoms, 36 k-points, 18-point k-mesh for the optics, 248 bands, k·p interpolation between the k-points): 2.8 min on 4 vCPUs (Intel Xeon).", "r²SCAN single point with independent-particle optics (24 atoms, 36 k-points, 1 k-point for the optics, 104 empty bands): 77 s on 4 vCPUs (Intel Xeon).", "Together these used 43 vCPU-minutes."]}}